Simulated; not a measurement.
{"reaction": "CaMe2 → CaMe + Me", "what": "Loss of Me from dimethylcalcium as a radical, in the gas", "ligands": {"Me": "methyl"}, "about": "Each species is calculated as one uncharged molecule in vacuum, in its lowest form found, whatever its form in a real solid, liquid or vapour. Molecules are chosen to fill series, and some have never been made.", "series": ["Loss of Me from MMe2 as a radical, in the gas", "Loss of X from CaX2 as a radical, in the gas"], "method": {"program": "Our DFT code, in Gaussian basis sets, with all electrons and scalar relativity (X2C).", "structures": "Shapes, conformers and spins were searched with the learned potential OrbMol-v2. The lowest few of each spin were then relaxed in PBE0-D3(BJ), which also gave the harmonic vibrations. That used x2c-TZVPPall on C and H, and the energies' basis on other atoms.", "energies": "Single points on those structures, each with a search for lower electronic states, in x2c-TZVPPall (quadruple zeta from K on) with added diffuse functions, and with no counterpoise correction. Open shells are unrestricted, and so is a singlet where that lowers it. Each species has the spin that is lowest in ωB97M-V, which is the main method. ωB97M(2) is a double hybrid.", "CCSD(T)": "On restricted Hartree–Fock orbitals, in x2c-TZVPPall, plus MP2's change on going to x2c-QZVPPall with added diffuse functions. Hf to Hg instead have cc-pwCVTZ-PP and cc-pwCVQZ-PP, with core potentials. The valence is correlated, with any shells just under it, and the rest is frozen. It isn't extrapolated to a complete basis.", "ωB97M-V in PySCF": "A repeat in a second code, PySCF, on the same structures, in def2-TZVPPD, which has core potentials beyond Kr and otherwise no relativity.", "thermal_terms": "An ideal gas at 1 bar, of rigid rotors with PBE0-D3(BJ)'s unscaled harmonic vibrations. The entropy of modes under about 100 cm⁻¹ is damped by Grimme's formula. Only one conformer counts, so entropies and free energies of floppy molecules are rough. All the methods share these terms, and the spin–orbit shift.", "charges_and_bond_orders": "Intrinsic charges and spin populations come from our DFT code's own form of intrinsic atomic orbitals, and bond orders are Wiberg–Mayer indices in similar orbitals.", "spin_orbit_coupling": "Only degenerate radicals' first-order lowering is counted, from their PBE0 orbitals, or for a free atom from our DFT code's built-in PBE atom."}, "check_against_measurements": "This reaction counts as unchecked, as the check had too few cases like it. On 36 measured main-group bond enthalpies (nearly all to H, halogens or alkyls, and none of them to Ga or In), ωB97M-V is off by a mean of 10 kJ/mol (3.1%), and passes the marks that were set beforehand.", "check_of_the_search": "Of 139 random reactions that were searched again, with 2.5 times the effort and other random starts, 0 of 263 species and 2 of 32 saddles came out over 4 kJ/mol lower. The largest fall in a barrier was 41 kJ/mol (13%). The reaction enthalpies moved by a mean of 0.1 kJ/mol (0.04%). That leaves out 1 whose repeat hadn't ended.", "products_less_reactants": {"enthalpy_at_298_K_kJ_per_mol": {"ωB97M-V": 221.1, "PBE0-D3(BJ)": 198.3, "r²SCAN-D4": 191.7, "ωB97M(2)": 202.3, "CCSD(T)": 209.2, "ωB97M-V in PySCF": 219.1}, "agreement": "The 6 values agree on its sign. They span 29 kJ/mol, or 13% of ωB97M-V's.", "its_parts_kJ_per_mol": {"ωB97M-V electronic energy": 227.6, "spin–orbit shift": 0.0, "PBE0-D3(BJ) zero-point energy": -7.5, "heating to 298 K": 1.0}, "PBE0-D3(BJ)_entropy_at_298_K_J_per_mol_K": 106, "ωB97M-V_Gibbs_energy_at_1_bar_kJ_per_mol": {"298 K": 189, "500 K": 165, "700 K": 141}, "D3(BJ)_dispersion's_part_of_PBE0's_value_kJ_per_mol": 1.7}, "the_broken_bond_in_PBE0-D3(BJ)": {"ligand": "Me", "distances_Å": {"Ca–C": 2.38}, "bond_order": 0.45, "relaxed_force_constant_N_per_m": 104, "ligand's_intrinsic_charge_e": -0.82, "ligand's_Bader_charge_e": -0.76, "electronic_energy_to_part_the_unrelaxed_fragments_kJ_per_mol": 252, "their_relaxation_afterwards_kJ_per_mol": {"the rest": -1, "the ligand": -47}}, "ceilings_on_the_rate": {"method": "A rough ceiling, as no path was searched: the equilibrium constant, times the rate at which the two products would rejoin if every collision of hard spheres 5 Å across did so, and at most kT/h. A barrier to rejoining, a change of spin or the need to line up makes the real rate lower, perhaps by powers of ten. It's the forward rate alone, in the high-pressure limit, so a small molecule at a reactor's pressure can be far slower, and a surface far faster. The rates aren't checked against measurements, and an error of 10 kJ/mol changes one 8-fold at 300 °C. The methods share their entropies, whose error can be tenfold too, and isn't in the spread.", "200 °C": {"log10_of_the_rate_per_s": {"ωB97M-V": -8.6, "PBE0-D3(BJ)": -6.0, "r²SCAN-D4": -5.3, "ωB97M(2)": -6.5, "CCSD(T)": -7.3}, "spread_across_methods_in_powers_of_ten": 3.2, "in_ωB97M-V": {"set_by": "the products' parting", "ΔH_kJ_per_mol": 220, "log10_of_the_prefactor_of_exp(−ΔH/RT)_per_s": 15.7}}, "300 °C": {"log10_of_the_rate_per_s": {"ωB97M-V": -4.3, "PBE0-D3(BJ)": -2.2, "r²SCAN-D4": -1.6, "ωB97M(2)": -2.6, "CCSD(T)": -3.2}, "spread_across_methods_in_powers_of_ten": 2.7, "in_ωB97M-V": {"set_by": "the products' parting", "ΔH_kJ_per_mol": 218, "log10_of_the_prefactor_of_exp(−ΔH/RT)_per_s": 15.6}}, "400 °C": {"log10_of_the_rate_per_s": {"ωB97M-V": -1.3, "PBE0-D3(BJ)": 0.5, "r²SCAN-D4": 1.0, "ωB97M(2)": 0.2, "CCSD(T)": -0.3}, "spread_across_methods_in_powers_of_ten": 2.3, "in_ωB97M-V": {"set_by": "the products' parting", "ΔH_kJ_per_mol": 217, "log10_of_the_prefactor_of_exp(−ΔH/RT)_per_s": 15.6}}}, "species": [{"species": "CaMe2", "name": "dimethylcalcium", "formula": "C2H6Ca", "spin": "singlet", "starts_relaxed": {"by the learned potential": 16, "by DFT, until clearly higher": 1}, "in_PBE0-D3(BJ)": {"bonds_to_the_centre": [{"ligand": "Me", "count": 2, "distances_Å": {"Ca–C": 2.38}, "bond_order": 0.45, "relaxed_force_constant_N_per_m": 104, "ligand's_intrinsic_charge_e": -0.82}], "angles_degrees": {"C–Ca–C": [128]}, "centre's_charge_e": {"intrinsic": 1.64, "Bader": 1.51}, "dipole_moment_D": 4.92, "highest_filled_level_eV": -5.28, "orbital_gap_eV": 3.71, "zero_point_energy_kJ_per_mol": 170.6, "entropy_at_298_K_J_per_mol_K": 345, "strongest_harmonic_infrared_bands_[cm⁻¹,km/mol]": [[374, 135], [426, 84], [436, 159], [2979, 90], [3053, 164]], "atoms_Å": "Ca 0.000 0.000 0.000; C -0.664 -2.235 -0.477; H -1.703 -2.472 -0.212; H -0.052 -3.012 0.001; H -0.583 -2.413 -1.559; C 0.821 1.652 -1.503; H 0.307 1.567 -2.471; H 1.888 1.503 -1.723; H 0.723 2.703 -1.200"}}, {"species": "CaMe", "name": "methylcalcium", "formula": "CH3Ca", "spin": "doublet", "⟨S²⟩_in_ωB97M-V": 0.752, "starts_relaxed": {"by the learned potential": 16, "by DFT, until clearly higher": 3}, "in_PBE0-D3(BJ)": {"bonds_to_the_centre": [{"ligand": "Me", "count": 1, "distances_Å": {"Ca–C": 2.332}, "bond_order": 0.47, "relaxed_force_constant_N_per_m": 120, "ligand's_intrinsic_charge_e": -0.87}], "centre's_charge_e": {"intrinsic": 0.86, "Bader": 0.73}, "centre's_intrinsic_spin_population": 0.86, "dipole_moment_D": 2.05, "highest_filled_level_eV": -3.93, "orbital_gap_eV": 2.04, "zero_point_energy_kJ_per_mol": 84.9, "entropy_at_298_K_J_per_mol_K": 257, "strongest_harmonic_infrared_bands_[cm⁻¹,km/mol]": [[437, 32], [1109, 12], [1424, 9], [2978, 52], [3057, 27]], "atoms_Å": "Ca 0.000 0.000 0.000; C 0.401 0.846 -2.136; H -0.413 1.491 -2.494; H 1.317 1.451 -2.184; H 0.517 0.053 -2.888"}}, {"species": "Me", "name": "methyl radical", "formula": "CH3", "smiles": "[CH3]", "spin": "doublet", "⟨S²⟩_in_ωB97M-V": 0.753}], "run_times": ["search over shapes, conformers and spins, with the learned potential OrbMol-v2, 3 runs (4 to 9 atoms): 14 to 26 s each on 4 vCPUs (AMD EPYC).", "PBE0-D3(BJ) relaxations and vibrations, in our DFT code, 3 runs (4 to 9 atoms): 14 to 132 s each on 4 vCPUs (AMD EPYC, Intel Xeon).", "single points in four functionals, with PBE0's charges and bond orders, in our DFT code, 3 runs (4 to 9 atoms): 15 to 55 s each on 4 vCPUs (AMD EPYC).", "CCSD(T) in a triple-zeta basis, and MP2 in a quadruple-zeta one, in our DFT code (9 atoms): 18 s on 8 vCPUs (AMD EPYC).", "CCSD(T) in a triple-zeta basis, and MP2 in a quadruple-zeta one, in our DFT code, 2 runs (4 to 5 atoms): 4 to 23 s each on 4 vCPUs (AMD EPYC).", "PBE0-D3(BJ) single points of the two unrelaxed fragments, in our DFT code (5 atoms): 8 s on 4 vCPUs (AMD EPYC)."]}